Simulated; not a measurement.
{"formula": "NaCaPuBr6", "space_group": "P-31c", "property": "orbital make-up of the electronic states", "method": {"name": "r²SCAN+U (U = 1 eV on Pu), with Löwdin's projections of the states", "program": "dft", "known_error": "We haven't tested it with a U on an f shell, and without a U another choice of orbitals often changes a share by 10 to 60% of itself, and typically moves a centre by 0.1 eV, or by 0.3 for an early metal's d and 0.7 for a metal's p."}, "notes": ["The DFT code projects the states on free atoms' orbitals, made orthogonal by Löwdin's method, and our own script averages over energy, so counts and shares are approximate.", "A shell's centre is the mean energy of the middle 80% of its filled states, over all its element's atoms, and its marks are the means around their 10% and 90% points. Its count includes its share of the bonds, so a formally empty shell has one too.", "Energies are from the valence-band top, and states are counted down to −12 eV, or −17 for Pu 6d and Br 4p. A shell may have gaps between its marks, so its centre is a mean and needn't be a level. Weight in a distant band can pull a mark far out, and the centre too.", "The U lowers the filled states of the shell that it acts on and raises the empty ones, so these figures depend on its size.", "In reality the 5f states of Pu are much changed by spin–orbit coupling and by correlation, which are left out, so their figures are only a rough guide.", "The shares of the highest filled and the lowest empty state are means over any states that are degenerate with them. Those within 0.3 eV can differ, since a flatter band nearby can outweigh that state.", "The rest of the states lies in shells that aren't named, such as most elements' outer s, or in no orbital, as between the atoms. Most metals' empty p shells aren't projected on, so their neighbours' counts and shares take in part of that weight.", "The empty d shell of Ca is projected on for the shares, and not for the counts.", "The d shells of Ca and Pu are wide enough to take in part of the neighbours' states, so their weight in the filled states can be too high.", "These states are calculated without spin–orbit coupling, which would split Br 4p.", "The remaining notes are on the crystal's structure and ground state.", "With spin–orbit coupling a gap in r²SCAN+U is usually too narrow, so it needn't be nearer the real one than the gap without.", "r²SCAN+U can choose the wrong magnetic order, or give one to a crystal that really has none."], "caution": "The crystal's structure or ground state is in some doubt; see the notes after the results.", "values": {"filled_shells": {"Pu 6d": {"electrons_per_atom": 1.9, "centre_eV": null, "lower_mark_eV": null, "upper_mark_eV": -1.8}, "Pu 5f": {"electrons_per_atom": 5.2, "centre_eV": -0.57, "lower_mark_eV": -1.9, "upper_mark_eV": 0.0}, "Br 4p": {"electrons_per_atom": 5.5, "centre_eV": -2.01, "lower_mark_eV": -3.0, "upper_mark_eV": -1.1}}, "shares_within_0.3_eV_of_the_valence_band_top_percent": {"Pu 5f": 87, "Br 4p": 11, "the rest": 1}, "shares_within_0.3_eV_of_the_conduction_band_bottom_percent": {"Pu 5f": 92, "Br 4p": 6, "the rest": 1}, "shares_of_the_highest_filled_state_percent": {"Pu 5f": 94, "Br 4p": 5}, "shares_of_the_lowest_empty_state_percent": {"Pu 5f": 94, "Br 4p": 4, "Ca 3d": 1, "the rest": 1}, "other_spins_edge_below_the_valence_band_top_eV": 0.92, "other_spins_edge_above_the_conduction_band_bottom_eV": 1.7, "top_and_bottom_have_opposite_spins": false}, "structure": {"cell": {"a": 7.361, "c": 13.029}, "sites": [["Na", "2b", 0, 0, 0], ["Ca", "2c", "1/3", "2/3", 0.25], ["Pu", "2d", "2/3", "1/3", 0.25], ["Br", "12i", 0.0006, 0.3465, 0.6269]], "relaxed_in": "r²SCAN+U (U = 1 eV on Pu)", "starting_structure": "a calculated one from the Alexandria database"}, "ground_state": {"method": "r²SCAN+U", "program": "dft", "energy_above_hull_meV_per_atom": 5, "magnetic_order": "ferromagnetic", "kind_of_order_is_decided_in_this_method": false}, "notes_on_the_results": {"notes": ["Part of Pu 6d lies far down, among the s bands, which pull its lower mark down to −14.2 eV, and can pull its centre too, which comes out at −4.64 eV, so neither is given as a value.", "The remaining notes are on the crystal's structure and ground state.", "The ground state's moments on plutonium are the spins alone, without the orbital moments that spin–orbit coupling brings. The real moments on plutonium, and their order, may be quite different, or they may vanish.", "The magnetic order is undecided, since the lowest states are too close to rank with confidence. The spins lie 7.3 Å or more apart and hardly couple, so they would be paramagnetic at all but the lowest temperatures.", "An order of the f orbitals strains the crystal by up to 0.4%, which is averaged out in the structure that is given.", "The electrons with a U may settle in several states, and this is the lowest that a search found in this cell."]}, "run_times": {"this_property": ["r²SCAN+U single point with density of states, 2 runs (18 atoms, 48 k-points, 405-point k-mesh for the density of states, spin-polarised): 2.7 to 3.7 min each on 16 vCPUs (Intel Xeon).", "Of these, the runs added for the analysis of the shells (methods run: r²SCAN+U) used 43 vCPU-minutes.", "Of these, the runs added for the analysis of the band edges (methods run: r²SCAN+U) used 59 vCPU-minutes.", "A calculation may also rest on runs that weren't added for it."]}}